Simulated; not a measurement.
{"formula": "Co6OF11", "space_group": "Amm2", "property": "effective masses", "method": {"name": "r²SCAN+U without spin–orbit coupling or phonons, as the bare bands' conductivity masses, averaged over each edge's carriers at 300 K", "program": "The DFT code and BoltzTraP2 26.3.1"}, "notes": ["A carrier's mass is the harmonic mean over directions.", "The distance to the next band is the least at one k-point, among the states within 0.1 eV of the edge.", "A density-of-states mass is that of one band with both spins which would hold as many carriers.", "The moments are held in their order, which a real crystal may have lost at 300 K. Another order, even of nearly the same energy, can halve or double a heavy mass.", "Values are capped at 50 mₑ. A heavier mass is only rough, and the interpolation's noise can make it far too light.", "The calculated cell is nearly 3 copies of a smaller one. That folds the bands, so the next band can be the same one, brought from another wavevector.", "These masses can depend strongly on the U, and with the same U two codes differed by a quarter in one of our tests. Real carriers in such a crystal may hop as small polarons, which are left out.", "The remaining notes are on the crystal's structure and ground state.", "In our tests on five chlorides and bromides, the gap in r²SCAN with a U was up to 1.5 eV too narrow. We have tested no fluoride, whose gap may be several eV too narrow.", "r²SCAN+U can choose the wrong magnetic order, or give one to a crystal that really has none."], "caution": "Some of these results are doubtful; see the notes after them.", "structure": {"cell": {"a": 9.497, "b": 6.663, "c": 6.523}, "sites": [["Co", "2a", 0, 0, 0], ["Co", "2b", 0.5, 0, 0.4626], ["Co", "4c", 0.1595, 0, 0.4617], ["Co", "4c", 0.3322, 0, 0.9621], ["O", "2a", 0, 0, 0.2672], ["F", "2a", 0, 0, 0.6871], ["F", "4c", 0.3296, 0, 0.6565], ["F", "4c", 0.3316, 0, 0.2675], ["F", "4e", 0.5, 0.196, 0.9612], ["F", "8f", 0.1632, 0.1947, 0.967]], "relaxed_in": "r²SCAN+U (U = 2.3 eV on Co)", "starting_structure": "a calculated one from the Materials Project"}, "values": {"electron_mass_mₑ": 14, "electron_masses_by_direction_mₑ": {"along c": 4.9, "along b": "over 50", "along a": "over 50"}, "electron_density_of_states_mass_mₑ": 11, "effective_density_of_conduction_states_at_300_K_per_cm3": 8.8e+20, "distance_to_the_next_conduction_band_of_its_spin_eV": 0.18, "distance_to_the_conduction_bottom_of_the_other_spin_eV": 2.11, "hole_mass_mₑ": 20, "hole_masses_by_direction_mₑ": {"along c": 17, "along b": 20, "along a": 25}, "hole_density_of_states_mass_mₑ": 14, "effective_density_of_valence_states_at_300_K_per_cm3": 1.3e+21, "distance_to_the_next_valence_band_of_its_spin_eV": 0.0, "distance_to_the_valence_top_of_the_other_spin_eV": 0.06}, "ground_state": {"method": "r²SCAN+U", "program": "dft", "energy_above_hull_meV_per_atom": 23, "magnetic_order": "ferrimagnetic", "kind_of_order_is_decided_in_this_method": false}, "notes_on_the_results": {"notes": ["Electrons: 4.86 mₑ along c, 110 along b and 220 along a, with a harmonic mean of 13.7. Their density-of-states mass, that of one band with both spins which would hold as many carriers as all their valleys do, is 10.7 mₑ. At the edge's own wavevector, the next band of its spin lies 0.30 eV higher. Among the states within 0.1 eV of the edge, that vertical distance falls to about 0.18 eV. The other spin's edge lies about 2.11 eV higher.", "The gap of these bands, 1.56 eV, is well under HSE06's, 2.66, but HSE06 can overstate the gaps of such compounds, so either may be the nearer.", "A check of the slopes at some points suggests that the interpolation makes the holes about 9% too heavy."], "on_the_method": {"known_error": "We have no test on magnets or on bands as narrow as its electrons' and holes', whose masses depend strongly on the functional and the U, and whose real carriers often hop as small polarons."}}, "run_times": {"this_property": ["r²SCAN+U single point with band energies, 5 runs (18 atoms, 196 k-points, spin-polarised): from 19 s (bands at 1 k-point) to 89 s (bands at 320 k-points) on 16 vCPUs (AMD EPYC), summing to 4.5 min.", "BoltzTraP2, band interpolation and Boltzmann transport (18 atoms, 12 bands, 315 irreducible k-points): 6 s on 4 vCPUs (AMD EPYC).", "Together these used 73 vCPU-minutes."]}}